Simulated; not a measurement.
{"formula": "MoTe2", "space_group": "R3m", "property": "Seebeck coefficient against doping and temperature", "of": {"carriers": "holes"}, "method": {"name": "Boltzmann equation at a constant relaxation time, on HSE06's bands with spin–orbit coupling, as our own script fitted them to its levels and r²SCAN's", "program": "The DFT code and BoltzTraP2 26.3.1", "known_error": "In our tests on 16 doped crystals with gaps under 1 eV in r²SCAN, it missed 66 measured coefficients by 20 μV/K in the median, and nine in ten by under 70."}, "notes": ["BoltzTraP2 interpolated the bands from 389 k-points that symmetry leaves distinct, and misses further points near the edges by about 1 meV.", "Each mass is that of one parabolic band with as many holes and the same conductivity or Seebeck coefficient. Those are of the holes alone, and count the undoped crystal's own among them.", "The values without an axis are for grains of all orientations side by side.", "While one sign of carrier conducts, the coefficient depends on how the relaxation time changes with energy, and not on its length. The second set of values has scattering in proportion to the density of states, which in doped crystals missed measurements by more, nearly always falling short, and sometimes had the wrong sign.", "Doping only moves the Fermi level in the static crystal's bands, which is crude at 10²¹ per cm³. Phonon drag and polarons are left out, and whether the crystal can be so doped or so heated isn't calculated.", "The remaining notes are on the crystal's structure and ground state.", "Without spin–orbit coupling, a narrow gap in r²SCAN+rVV10 of a compound of Sb, Te, Hg or Tl can be too wide as well as too narrow."], "caution": "Some of these results are doubtful; see the notes after them.", "structure": {"cell": {"a": 3.546, "c": 21.336}, "sites": [["Mo", "3a", 0, 0, 0], ["Te", "3a", 0, 0, 0.2494], ["Te", "3a", 0, 0, 0.4174]], "relaxed_in": "r²SCAN+rVV10", "starting_structure": "a calculated one from the Alexandria database"}, "values": {"net_doping_per_cm3": [1e+18, 1e+19, 1e+20, 1e+21], "seebeck_coefficient_microvolt_per_K": {"300 K": [589, 391, 197, 54], "600 K": [670, 472, 276, 109], "900 K": [610, 526, 332, 155]}, "seebeck_coefficient_with_scattering_by_density_of_states_microvolt_per_K": {"300 K": [559, 361, 169, 22], "600 K": [628, 430, 233, 56], "900 K": [570, 472, 276, 92]}, "seebeck_coefficient_by_axis_microvolt_per_K": {"a": {"300 K": [588, 390, 195, 53], "600 K": [668, 470, 274, 110], "900 K": [636, 527, 332, 157]}, "c": {"300 K": [610, 412, 218, 61], "600 K": [685, 486, 289, 103], "900 K": [384, 519, 326, 132]}}, "conductivity_over_relaxation_time_1e18_per_ohm_m_s": {"300 K": [0.03, 0.3, 2.9, 23], "600 K": [0.026, 0.26, 2.5, 21], "900 K": [0.025, 0.22, 2.2, 19]}, "conductivity_over_relaxation_time_by_axis_1e18_per_ohm_m_s": {"a": {"300 K": [0.041, 0.41, 4.0, 30], "600 K": [0.035, 0.35, 3.4, 29], "900 K": [0.034, 0.31, 3.0, 26]}, "c": {"300 K": [0.0066, 0.066, 0.67, 7.1], "600 K": [0.0067, 0.067, 0.67, 6.3], "900 K": [0.0078, 0.061, 0.6, 5.3]}}, "undoped_seebeck_coefficient_microvolt_per_K": {"600 K": -293, "900 K": -194}, "undoped_seebeck_coefficient_with_scattering_by_density_of_states_microvolt_per_K": {"600 K": -362, "900 K": -134}, "undoped_seebeck_coefficient_by_axis_microvolt_per_K": {"a": {"600 K": -138, "900 K": -76}, "c": {"600 K": -841, "900 K": -610}}, "undoped_conductivity_over_relaxation_time_1e18_per_ohm_m_s": {"600 K": 0.00015, "900 K": 0.013}, "undoped_conductivity_over_relaxation_time_by_axis_1e18_per_ohm_m_s": {"a": {"600 K": 0.00018, "900 K": 0.015}, "c": {"600 K": 9.9e-05, "900 K": 0.0084}}, "undoped_carriers_of_each_sign_per_cm3": {"600 K": 2200000000000000.0, "900 K": 2.2e+17}, "fermi_level_below_the_valence_band_top_eV": {"300 K": [-0.12, -0.06, 0.01, 0.15], "600 K": [-0.29, -0.17, -0.04, 0.14], "900 K": [-0.48, -0.3, -0.12, 0.1]}, "conductivity_mass_in_electron_masses": {"300 K": [0.95, 0.95, 0.98, 1.2], "600 K": [1.1, 1.1, 1.1, 1.3], "900 K": [1.3, 1.3, 1.3, 1.5]}, "seebeck_mass_in_electron_masses": {"300 K": [2.1, 2.1, 2.0, 1.8], "600 K": [2.0, 2.0, 1.9, 2.0], "900 K": [2.0, 2.0, 2.0, 2.1]}, "highest_power_factor_over_relaxation_time_1e10_W_per_m_K2_s": {"300 K": 12, "600 K": 26, "900 K": 46}, "doping_at_that_power_factor_per_cm3": {"300 K": 2e+20, "600 K": 5e+20, "900 K": 1e+21}, "seebeck_coefficient_at_that_power_factor_microvolt_per_K": {"300 K": 164, "600 K": 151, "900 K": 155}, "gap_of_these_bands_eV": 1.18}, "ground_state": {"method": "r²SCAN+rVV10", "program": "dft", "energy_above_hull_meV_per_atom": 0, "magnetic_order": "none"}, "notes_on_the_results": {"notes": ["The bands are r²SCAN's, corrected by a fit to HSE06's own levels at 62 k-points. Near the edges the fit misses a point that is left out of it by about 6 meV, on average.", "The bands have a gap of 1.18 eV, against a gap of 0.91 eV in r²SCAN with spin–orbit coupling.", "Within 0.3 eV of their top, the valence bands have maxima at the zone-boundary point k = (0, 0, 1.5) (one valley) and at a point near k = (0.33, 0.33, 0.5) (2 valleys, with one spin). Here k is in the reciprocal axes of the conventional cell. Valleys with a barrier of under 15 meV between them count as one. Where the coupling parts the spins, a valley that is named for a point may lie beside it.", "The undoped crystal's own electrons and holes change the coefficient by 10 μV/K or more up to 10¹⁸ per cm³ at 900 K, and the second set's often at heavier doping and lower temperature too. Those values hang on the gap, and on giving electrons and holes the same relaxation time.", "The undoped values hang on the gap, and the coefficient above all on the assumption that electrons and holes have the same relaxation time. At 600 K they hold only for a perfect crystal, since a real one's defects can outnumber so few carriers. At 600 K the coefficient can be tens of μV/K off, since the sums count no state over 18 kT from the Fermi level. At 300 K the gap is too wide for the sums to give them.", "The highest power factor is sought among the dopings of 10¹⁷ to 10²¹ per cm³ that give the coefficient the carriers' own sign, and leave the Fermi level within 0.5 eV of the gap. At 900 K it is still rising at one of those limits."]}, "run_times": {"this_property": ["r²SCAN single point, 2 runs (3 atoms): 6 s (196 k-points) and 7 s (578 k-points) on 4 vCPUs (AMD EPYC).", "r²SCAN single point with band energies, 2 runs (3 atoms, 196 k-points): 7 s (bands at 95 k-points) and 7 s (bands at 25 k-points) on 4 vCPUs (AMD EPYC).", "r²SCAN+SOC single point with band energies, 5 runs (3 atoms, 196 k-points): from 12 s (bands at 22 k-points) to 24 s (bands at 109 k-points) on 4 vCPUs (AMD EPYC), summing to 81 s.", "r²SCAN+SOC single point with band energies (3 atoms, 196 k-points, bands at 211 k-points): 12 s on 16 vCPUs (AMD EPYC).", "Gaussian-process model of a hybrid's correction to the bands, 3 runs: 1 to 2 s each on 4 vCPUs (Intel Xeon), summing to 5 s.", "HSE06+SOC single point with band energies, 2 runs (3 atoms, 100 k-points, light settings): 47 s (bands at 20 k-points) and 58 s (bands at 28 k-points) on 16 vCPUs.", "BoltzTraP2, band interpolation and Boltzmann transport (3 atoms, 12 bands, 389 irreducible k-points): 12 s on 4 vCPUs (Intel Xeon).", "BoltzTraP2, band interpolation and search for valleys (3 atoms, 12 bands, 389 irreducible k-points): 5 s on 4 vCPUs (Intel Xeon).", "Together these used 40 vCPU-minutes."]}}